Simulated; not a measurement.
{"material": "amorphous La₁O₁.₂₉N₀.₁₄ on GaN", "family": "amorphous insulators on GaN and silicon carbide", "design": {"channel": "GaN", "host": "La", "guest": null, "share": 0.3, "nitrogen": 0.1}, "what": "one cell of amorphous La₁O₁.₂₉N₀.₁₄", "formula": "La37N5O48", "method": "Quenched from the melt with the learned potential PET-MAD, which also gave the vibrations, and relaxed with its cell in r²SCAN (our DFT code). The gap with vibrations is from one snapshot, so its difference from the gap at rest is noisy. A gap is at Γ. It passes over one filled level for every 20 anions, and up to as many empty ones that are spread over fewer than ten atoms. The optical permittivity is from r²SCAN in VASP.", "check_against_measurements": {"summary": "Barriers for holes were compared with 18 photoemission values from three groups, mostly of simple oxides on GaN. A change of insulator within one group's values was 0.63 eV off, against 1.03 eV for predicting no change, but among the metal oxides alone it was hardly better than predicting no change. Barriers for electrons failed the same check (1.6 eV off, no better than no change), and oxynitrides, the interface's own dipole and the other properties are unchecked.", "properties": {"barrier for holes": {"bar": "missed, with an error in a change of 0.63 eV, where 0.5 was allowed and predicting no change gives 1.03", "least_change_taken_as_resolved": "0.65 eV"}}, "failed": {"barrier for electrons": "an error in a change of 1.63 eV, against a bar of 0.50 and 1.60 for predicting no change"}}, "known_limit": "Against 12 measured cases on GaN and SiC, ten of this method's conduction edges were within about 0.8 eV, as often high as low. MgO's was about 3 eV too low, and that of an oxide of Al and Ti 1.5 eV too high. So a change in the barrier for electrons between insulators was no better than predicting none.", "caveats": ["By our own rule, a cell is partly crystallised if its cations' strongest Bragg peak is over half a perfect crystal's. Glassy ones have 0.15 to 0.4 of it, and some lie between.", "The hybrid's gaps of these glasses can miss those of real films by about 2 eV either way. Silica's is 9.9 eV against a measured 8.9 (Afanas'ev and Stesmans, 2000), and MgO's barriers on GaN are 2.3 eV for holes and 0.1 for electrons, against a measured 1.2 and 2.8 (Supardan and colleagues, 2019)."], "quench_ps": 13.8, "partly_crystallised": false, "density_g_cm3": 6.465, "optical_permittivity_zz": 4.768, "gap_ev": {"r2scan": 2.849, "hse06": 3.671, "dielectric_dependent_pbe0": 4.099, "dielectric_dependent_pbe0_with_vibrations": 4.039}, "cations": {"La": {"anions_around": 6.486, "median_bond_angstrom": 2.488}}, "largest_force_left_ev_angstrom": 0.048, "structure_from_learned_potential": {"lattice_angstrom": [[11.508, 0.0, 0.0], [0.0, 11.508, 0.0], [0.0, 0.0, 11.508]], "sites_fractional": [["O", 0.413, 0.1048, 0.1989], ["O", 0.3796, 0.1494, 0.506], ["La", 0.8282, 0.4201, 0.4782], ["La", 0.984, 0.8697, 0.7649], ["N", 0.7639, 0.2687, 0.0339], ["La", 0.7313, 0.1745, 0.2242], ["La", 0.0041, 0.2251, 0.6967], ["La", 0.511, 0.9588, 0.4442], ["O", 0.3809, 0.6402, 0.181], ["O", 0.8495, 0.3564, 0.2726], ["O", 0.427, 0.9464, 0.6585], ["La", 0.9249, 0.6074, 0.2392], ["O", 0.9454, 0.5969, 0.4422], ["La", 0.2923, 0.8139, 0.8311], ["La", 0.2583, 0.3564, 0.5368], ["La", 0.0376, 0.2742, 0.3075], ["O", 0.8578, 0.2099, 0.5354], ["O", 0.2313, 0.0089, 0.7932], ["O", 0.014, 0.0294, 0.6348], ["La", 0.7558, 0.7225, 0.9589], ["La", 0.2533, 0.1037, 0.317], ["O", 0.9485, 0.6607, 0.8165], ["O", 0.4211, 0.4251, 0.9799], ["O", 0.9805, 0.4141, 0.6262], ["O", 0.2747, 0.9101, 0.4088], ["O", 0.4276, 0.485, 0.4962], ["O", 0.7958, 0.2655, 0.7696], ["O", 0.0573, 0.424, 0.8856], ["O", 0.8972, 0.8411, 0.3409], ["La", 0.3572, 0.682, 0.5615], ["O", 0.4559, 0.6812, 0.7496], ["O", 0.345, 0.1859, 0.9455], ["O", 0.8755, 0.5211, 0.0321], ["O", 0.2429, 0.5145, 0.6751], ["La", 0.0587, 0.5973, 0.6254], ["La", 0.7774, 0.7214, 0.4961], ["O", 0.994, 0.1356, 0.9101], ["O", 0.7621, 0.5617, 0.6283], ["N", 0.559, 0.7588, 0.4892], ["La", 0.5654, 0.5086, 0.6579], ["La", 0.3621, 0.289, 0.1238], ["N", 0.6487, 0.5083, 0.8731], ["O", 0.6454, 0.3614, 0.5274], ["La", 0.8818, 0.0175, 0.4791], ["La", 0.5985, 0.8722, 0.7323], ["La", 0.5268, 0.968, 0.072], ["N", 0.2853, 0.3265, 0.3219], ["O", 0.1886, 0.7997, 0.6467], ["La", 0.4711, 0.6216, 0.9679], ["La", 0.0635, 0.6448, 0.9859], ["La", 0.2552, 0.4186, 0.8444], ["O", 0.1427, 0.9731, 0.1848], ["La", 0.2854, 0.826, 0.1914], ["La", 0.2354, 0.5306, 0.2765], ["La", 0.6738, 0.185, 0.6237], ["O", 0.7323, 0.5804, 0.3303], ["O", 0.5977, 0.0881, 0.8179], ["La", 0.5511, 0.6743, 0.2934], ["O", 0.7418, 0.007, 0.0994], ["La", 0.7075, 0.454, 0.137], ["La", 0.8437, 0.4736, 0.8089], ["O", 0.1395, 0.2164, 0.1328], ["La", 0.3976, 0.137, 0.7587], ["La", 0.9774, 0.3264, 0.0383], ["La", 0.9411, 0.9306, 0.1684], ["La", 0.791, 0.0951, 0.9123], ["O", 0.795, 0.8893, 0.8354], ["O", 0.4965, 0.8669, 0.2441], ["O", 0.946, 0.7969, 0.5792], ["La", 0.1769, 0.0588, 0.987], ["O", 0.3403, 0.9054, 0.0161], ["La", 0.4967, 0.2999, 0.3977], ["O", 0.4992, 0.3195, 0.7251], ["N", 0.1934, 0.6172, 0.4526], ["O", 0.5599, 0.3296, 0.2072], ["O", 0.1121, 0.7104, 0.2204], ["La", 0.2183, 0.0118, 0.5918], ["O", 0.2559, 0.6238, 0.9247], ["O", 0.5675, 0.82, 0.9333], ["O", 0.8995, 0.7535, 0.0878], ["O", 0.1229, 0.1841, 0.4695], ["La", 0.5873, 0.3196, 0.9079], ["O", 0.2188, 0.2547, 0.7097], ["O", 0.9158, 0.1043, 0.2877], ["La", 0.0917, 0.7856, 0.4221], ["O", 0.7051, 0.9746, 0.5764], ["O", 0.063, 0.4583, 0.1915], ["O", 0.6304, 0.641, 0.1025], ["O", 0.1051, 0.8387, 0.9297], ["O", 0.6264, 0.1311, 0.3991]]}, "structure_after_r2scan": {"lattice_angstrom": [[12.026, -0.184, 0.013], [-0.184, 11.134, -0.1], [0.013, -0.1, 11.47]], "sites_fractional": [["O", 0.4369, 0.1445, 0.2277], ["O", 0.3682, 0.1559, 0.515], ["La", 0.8106, 0.431, 0.4667], ["La", 0.9655, 0.8661, 0.7732], ["N", 0.6819, 0.2329, 0.0491], ["La", 0.7354, 0.1463, 0.2386], ["La", 0.009, 0.2515, 0.7007], ["La", 0.504, 0.9415, 0.4346], ["O", 0.3708, 0.6231, 0.1886], ["O", 0.8101, 0.343, 0.2759], ["O", 0.4352, 0.9364, 0.646], ["La", 0.9168, 0.6115, 0.2345], ["O", 0.945, 0.5957, 0.4378], ["La", 0.2933, 0.8045, 0.8348], ["La", 0.2697, 0.3649, 0.5467], ["La", 0.0273, 0.2772, 0.3609], ["O", 0.8731, 0.2169, 0.5239], ["O", 0.2576, 0.009, 0.7982], ["O", 0.0126, 0.0453, 0.6763], ["La", 0.7304, 0.787, 0.017], ["La", 0.2652, 0.0965, 0.3287], ["O", 0.9667, 0.6558, 0.7997], ["O", 0.4235, 0.4255, 0.9747], ["O", 0.056, 0.3824, 0.5476], ["O", 0.2848, 0.8909, 0.4155], ["O", 0.4333, 0.4925, 0.4848], ["O", 0.8142, 0.2728, 0.7817], ["O", 0.0478, 0.4117, 0.856], ["O", 0.91, 0.8383, 0.329], ["La", 0.3503, 0.6935, 0.5573], ["O", 0.4572, 0.6837, 0.7518], ["O", 0.4051, 0.1629, 0.9637], ["O", 0.8763, 0.4986, 0.0307], ["O", 0.2417, 0.5298, 0.6771], ["La", 0.0662, 0.5901, 0.6173], ["La", 0.7783, 0.7362, 0.4912], ["O", 0.9786, 0.1138, 0.9863], ["O", 0.7613, 0.5709, 0.6245], ["N", 0.5635, 0.7481, 0.4881], ["La", 0.562, 0.5212, 0.6538], ["La", 0.372, 0.3074, 0.1267], ["N", 0.6394, 0.5096, 0.8704], ["O", 0.642, 0.3522, 0.5413], ["La", 0.9149, 0.0082, 0.4797], ["La", 0.5966, 0.8672, 0.7312], ["La", 0.5034, 0.0107, 0.0641], ["N", 0.2331, 0.3072, 0.3349], ["O", 0.1892, 0.7959, 0.6546], ["La", 0.482, 0.6237, 0.9677], ["La", 0.0608, 0.6531, 0.9796], ["La", 0.257, 0.4165, 0.849], ["O", 0.1623, 0.9955, 0.1746], ["La", 0.2963, 0.8132, 0.1876], ["La", 0.215, 0.518, 0.2726], ["La", 0.7026, 0.1654, 0.6117], ["O", 0.7338, 0.5852, 0.3365], ["O", 0.6028, 0.0982, 0.7847], ["La", 0.5366, 0.6251, 0.3065], ["O", 0.757, 0.9807, 0.0981], ["La", 0.7009, 0.4381, 0.1299], ["La", 0.8272, 0.4934, 0.8216], ["O", 0.1942, 0.2896, 0.0239], ["La", 0.405, 0.134, 0.7315], ["La", 0.0036, 0.3264, 0.0369], ["La", 0.968, 0.9469, 0.1529], ["La", 0.7843, 0.1023, 0.9199], ["O", 0.7831, 0.8935, 0.8436], ["O", 0.4794, 0.8773, 0.2365], ["O", 0.9628, 0.8147, 0.5706], ["La", 0.1945, 0.0669, 0.978], ["O", 0.336, 0.9111, 0.0187], ["La", 0.5027, 0.2904, 0.4039], ["O", 0.4441, 0.3465, 0.7233], ["N", 0.1975, 0.6197, 0.4452], ["O", 0.5311, 0.4058, 0.2409], ["O", 0.1097, 0.7013, 0.2115], ["La", 0.199, 0.0013, 0.6047], ["O", 0.2512, 0.6256, 0.9397], ["O", 0.5557, 0.8433, 0.9348], ["O", 0.9097, 0.7571, 0.0769], ["O", 0.1002, 0.0876, 0.4474], ["La", 0.5674, 0.3105, 0.8894], ["O", 0.2098, 0.2431, 0.7105], ["O", 0.919, 0.107, 0.2804], ["La", 0.0957, 0.7845, 0.4086], ["O", 0.7357, 0.9547, 0.5744], ["O", 0.0383, 0.4369, 0.212], ["O", 0.622, 0.6372, 0.1133], ["O", 0.1039, 0.8489, 0.9257], ["O", 0.6233, 0.1228, 0.4127]]}, "run_times": ["r²SCAN and HSE06 on the channel's crystal in our DFT code (4 atoms): 11 s on 16 vCPUs (Intel Xeon).", "melt, quench and vibrations of the glass with PET-MAD, 6 runs (90 atoms): 1,530 to 3,086 s each on 4 vCPUs (AMD EPYC).", "r²SCAN relaxation of the glass in our DFT code, 6 runs (90 atoms): 169 to 448 s each on 16 vCPUs (AMD EPYC, Intel Xeon).", "levels of the glass in our DFT code, once with HSE06 and twice with dielectric-dependent PBE0, 6 runs (90 atoms): 265 to 980 s each on 16 vCPUs (AMD EPYC, Intel Xeon).", "melt and quench of the insulator on the channel with PET-MAD, 10 runs (274 atoms): 891 to 1,240 s each on 16 vCPUs (Intel Xeon).", "r²SCAN relaxation of the stack in our DFT code, 10 runs (364 atoms): 626 to 1,572 s each on 16 vCPUs (Intel Xeon)."]}